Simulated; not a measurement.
{"formula": "C11H19NO6", "space_group": "P2_1", "property": "electric field gradients and quadrupole couplings", "method": {"name": "r²SCAN+rVV10", "program": "dft", "known_error": "In our tests on 74 crystals, 83 quadrupole couplings of various elements lay typically 10% from the measured ones, and within 25% four times in five, though small ones can be far off."}, "notes": ["The gradients are for atoms at rest. Vzz is the tensor's principal value of largest size. A coupling is the size of eQVzz/h, for the isotope's tabulated quadrupole moment Q (Stone, IAEA, INDC(NDS)-0833, 2021). A site's number counts its element's sites in the structure's order.", "Our tests had no ²H, and no ¹⁴N in a molecule. Where water or a CH₃, NH₃ or NH₄ group turns, a measured coupling is an average, and can be far smaller.", "The remaining notes are on the crystal's structure and ground state.", "In a crystal of molecules, the gap in r²SCAN+rVV10 was typically 35 to 45% narrower than by G₀W₀ in our tests."], "caution": "Some of these results are doubtful; see the notes after them.", "structure": {"cell": {"a": 9.081, "b": 5.72, "c": 11.994, "beta": 100.28}, "sites": [["C", "2a", 0.0231, -0.0029, 0.3273], ["C", "2a", 0.0337, 0.2945, 0.1723], ["C", "2a", 0.0517, 0.5933, 0.7868], ["C", "2a", 0.077, 0.3992, 0.8745], ["C", "2a", 0.2094, 0.5418, 0.4705], ["C", "2a", 0.236, 0.8379, 0.7133], ["C", "2a", 0.3481, 1, 0.023], ["C", "2a", 0.412, 0.4399, 0.3827], ["C", "2a", 0.4329, 0.7762, 0.1875], ["C", "2a", 0.4434, 0.0293, 0.6484], ["C", "2a", 0.4576, 0.2713, 0.7028], ["H", "2a", 0.0304, 0.8268, 0.1138], ["H", "2a", 0.0367, 0.1296, 0.3934], ["H", "2a", 0.0227, 0.8538, 0.9108], ["H", "2a", 0.0451, 0.4416, 0.2305], ["H", "2a", 0.041, 0.35, 0.6486], ["H", "2a", 0.1347, 0.9347, 0.3199], ["H", "2a", 0.1461, 0.2365, 0.1653], ["H", "2a", 0.1247, 0.4894, 0.3992], ["H", "2a", 0.137, 0.4651, 0.9555], ["H", "2a", 0.1416, 0.2581, 0.8451], ["H", "2a", 0.1733, 0.6972, 0.5099], ["H", "2a", 0.231, 0.3979, 0.5307], ["H", "2a", 0.2323, 0.9984, 0.0359], ["H", "2a", 0.3483, 0.3281, 0.7188], ["H", "2a", 0.3749, 0.1689, 0.9902], ["H", "2a", 0.3648, 0.8586, 0.9656], ["H", "2a", 0.365, 0.0448, 0.5678], ["H", "2a", 0.4564, 0.748, 0.7662], ["H", "2a", 0.4944, 0.4017, 0.6469], ["O", "2a", 0.1433, 0.9615, 0.6542], ["O", "2a", 0.2074, 0.6651, 0.7821], ["O", "2a", 0.342, 0.6261, 0.1536], ["O", "2a", 0.3455, 0.6084, 0.4323], ["O", "2a", 0.3664, 0.2413, 0.3694], ["O", "2a", 0.4482, 0.974, 0.1298], ["N", "2a", 0.3853, 0.8582, 0.7172]], "relaxed_in": "r²SCAN+rVV10", "starting_structure": "a measured one from the Crystallography Open Database"}, "values": {"sites": {"C1": {"Vzz_1e21_V_per_m2": 0.86, "asymmetry": 0.39}, "C2": {"Vzz_1e21_V_per_m2": 0.74, "asymmetry": 0.57}, "C3": {"Vzz_1e21_V_per_m2": 5.17, "asymmetry": 0.02}, "C4": {"Vzz_1e21_V_per_m2": 0.57, "asymmetry": 0.41}, "C5": {"Vzz_1e21_V_per_m2": 5.25, "asymmetry": 0.09}, "C6": {"Vzz_1e21_V_per_m2": -2.24, "asymmetry": 0.95}, "C7": {"Vzz_1e21_V_per_m2": 4.92, "asymmetry": 0.04}, "C8": {"Vzz_1e21_V_per_m2": 3.46, "asymmetry": 0.95}, "C9": {"Vzz_1e21_V_per_m2": -3.77, "asymmetry": 0.9}, "C10": {"Vzz_1e21_V_per_m2": 2.42, "asymmetry": 0.65}, "C11": {"Vzz_1e21_V_per_m2": 1.22, "asymmetry": 0.71}, "H1": {"Vzz_1e21_V_per_m2": 2.78, "asymmetry": 0.03, "isotope": "2H", "quadrupole_coupling_size_MHz": 0.192, "highest_NQR_line_MHz": 0.145}, "H2": {"Vzz_1e21_V_per_m2": 2.85, "asymmetry": 0.02, "isotope": "2H", "quadrupole_coupling_size_MHz": 0.197, "highest_NQR_line_MHz": 0.149}, "H3": {"Vzz_1e21_V_per_m2": 2.84, "asymmetry": 0.03, "isotope": "2H", "quadrupole_coupling_size_MHz": 0.197, "highest_NQR_line_MHz": 0.149}, "H4": {"Vzz_1e21_V_per_m2": 2.87, "asymmetry": 0.03, "isotope": "2H", "quadrupole_coupling_size_MHz": 0.198, "highest_NQR_line_MHz": 0.15}, "H5": {"Vzz_1e21_V_per_m2": 2.72, "asymmetry": 0.03, "isotope": "2H", "quadrupole_coupling_size_MHz": 0.188, "highest_NQR_line_MHz": 0.143}, "H6": {"Vzz_1e21_V_per_m2": 2.79, "asymmetry": 0.05, "isotope": "2H", "quadrupole_coupling_size_MHz": 0.193, "highest_NQR_line_MHz": 0.147}, "H7": {"Vzz_1e21_V_per_m2": 2.82, "asymmetry": 0.03, "isotope": "2H", "quadrupole_coupling_size_MHz": 0.195, "highest_NQR_line_MHz": 0.148}, "H8": {"Vzz_1e21_V_per_m2": 2.75, "asymmetry": 0.09, "isotope": "2H", "quadrupole_coupling_size_MHz": 0.19, "highest_NQR_line_MHz": 0.147}, "H9": {"Vzz_1e21_V_per_m2": 2.74, "asymmetry": 0.03, "isotope": "2H", "quadrupole_coupling_size_MHz": 0.19, "highest_NQR_line_MHz": 0.144}, "H10": {"Vzz_1e21_V_per_m2": 2.8, "asymmetry": 0.03, "isotope": "2H", "quadrupole_coupling_size_MHz": 0.194, "highest_NQR_line_MHz": 0.147}, "H11": {"Vzz_1e21_V_per_m2": 2.73, "asymmetry": 0.09, "isotope": "2H", "quadrupole_coupling_size_MHz": 0.189, "highest_NQR_line_MHz": 0.146}, "H12": {"Vzz_1e21_V_per_m2": 2.77, "asymmetry": 0.1, "isotope": "2H", "quadrupole_coupling_size_MHz": 0.191, "highest_NQR_line_MHz": 0.148}, "H13": {"Vzz_1e21_V_per_m2": 2.77, "asymmetry": 0.1, "isotope": "2H", "quadrupole_coupling_size_MHz": 0.191, "highest_NQR_line_MHz": 0.148}, "H14": {"Vzz_1e21_V_per_m2": 2.67, "asymmetry": 0.04, "isotope": "2H", "quadrupole_coupling_size_MHz": 0.184, "highest_NQR_line_MHz": 0.14}, "H15": {"Vzz_1e21_V_per_m2": 2.79, "asymmetry": 0.09, "isotope": "2H", "quadrupole_coupling_size_MHz": 0.193, "highest_NQR_line_MHz": 0.149}, "H16": {"Vzz_1e21_V_per_m2": 2.71, "asymmetry": 0.1, "isotope": "2H", "quadrupole_coupling_size_MHz": 0.187, "highest_NQR_line_MHz": 0.145}, "H17": {"Vzz_1e21_V_per_m2": 2.54, "asymmetry": 0.05, "isotope": "2H", "quadrupole_coupling_size_MHz": 0.176, "highest_NQR_line_MHz": 0.134}, "H18": {"Vzz_1e21_V_per_m2": 3.46, "asymmetry": 0.19, "isotope": "2H", "quadrupole_coupling_size_MHz": 0.239, "highest_NQR_line_MHz": 0.19}, "H19": {"Vzz_1e21_V_per_m2": 2.61, "asymmetry": 0.04, "isotope": "2H", "quadrupole_coupling_size_MHz": 0.18, "highest_NQR_line_MHz": 0.137}, "O1": {"Vzz_1e21_V_per_m2": -13.0, "asymmetry": 0.53, "isotope": "17O", "quadrupole_coupling_size_MHz": 8.08, "highest_NQR_line_MHz": 2.31}, "O2": {"Vzz_1e21_V_per_m2": 16.3, "asymmetry": 0.48, "isotope": "17O", "quadrupole_coupling_size_MHz": 10.1, "highest_NQR_line_MHz": 2.91}, "O3": {"Vzz_1e21_V_per_m2": -14.7, "asymmetry": 0.07, "isotope": "17O", "quadrupole_coupling_size_MHz": 9.12, "highest_NQR_line_MHz": 2.73}, "O4": {"Vzz_1e21_V_per_m2": 15.4, "asymmetry": 0.36, "isotope": "17O", "quadrupole_coupling_size_MHz": 9.55, "highest_NQR_line_MHz": 2.8}, "O5": {"Vzz_1e21_V_per_m2": -14.6, "asymmetry": 0.01, "isotope": "17O", "quadrupole_coupling_size_MHz": 9.03, "highest_NQR_line_MHz": 2.71}, "O6": {"Vzz_1e21_V_per_m2": 15.6, "asymmetry": 0.44, "isotope": "17O", "quadrupole_coupling_size_MHz": 9.64, "highest_NQR_line_MHz": 2.79}, "N": {"Vzz_1e21_V_per_m2": -9.61, "asymmetry": 0.23, "Vzz_axis": "at 88° to the line to its nearest atom, an H", "isotope": "14N", "quadrupole_coupling_size_MHz": 4.75, "highest_NQR_line_MHz": 3.84}}}, "ground_state": {"method": "r²SCAN+rVV10", "program": "dft", "energy_above_hull_meV_per_atom": 153, "magnetic_order": "none"}, "notes_on_the_results": {"notes": ["By Löwdin's projections, N's p orbital along the axis of Vzz holds 1.68 electrons, and the two across it 1.23 each on average. These counts move charge from anions to cations, so they compare only between sites with like neighbours, and to about 0.03 electron. In our tests such counts followed large changes of a gradient, but not always those of about 10%.", "Where the asymmetry is near 1, Vzz's sign and axis say little.", "The remaining notes are on the crystal's structure and ground state.", "Its volume ends 5% smaller than in the measured structure from which it began. The calculation leaves out thermal and zero-point expansion."]}, "run_times": {"this_property": ["r²SCAN+rVV10 single point with electric field gradients (74 atoms, 72 k-points): 38 s on 16 vCPUs (Intel Xeon).", "r²SCAN+rVV10 single point (74 atoms, 72 k-points): 73 s on 16 vCPUs (Intel Xeon).", "Together these used 30 vCPU-minutes."]}}